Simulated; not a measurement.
{"formula": "Ga3Al", "space_group": "I4/mmm", "property": "plasma frequency and Fermi velocity", "method": {"name": "r²SCAN", "program": "The DFT code and BoltzTraP2 26.3.1", "known_error": "In our tests on 28 metals, its plasma frequencies missed the measured ones by 13% in the median and were mostly too high, most of all in the magnets Fe and FeSn, at 1.7 and 2.6 times the measured."}, "notes": ["BoltzTraP2 interpolated the bands from 278 irreducible k-points. The sums over the Fermi surface are at 300 K, without spin–orbit coupling. The plasma frequency is Drude's, unscreened. All electrons are taken to have one mean free path λ, which isn't calculated. Correlations that make electrons heavier are left out."], "values": {"plasma_frequency_eV": 12.34, "rms_fermi_velocity_1e5_m_per_s": 16.7, "resistivity_times_mean_free_path_1e-16_ohm_m2": 5.6, "lowest_plasma_frequency_eV": 11.83, "highest_plasma_frequency_eV": 13.3, "resistivity_times_mean_free_path_along_best_axis_1e-16_ohm_m2": 4.98, "resistivity_times_mean_free_path_along_worst_axis_1e-16_ohm_m2": 5.97}, "structure": {"cell": {"a": 3.971, "c": 8.714}, "sites": [["Ga", "2a", 0, 0, 0], ["Ga", "4d", 0, 0.5, 0.25], ["Al", "2b", 0, 0, 0.5]], "relaxed_in": "r²SCAN", "starting_structure": "a calculated one from the Open Quantum Materials Database"}, "ground_state": {"method": "r²SCAN", "program": "dft", "energy_above_hull_meV_per_atom": 128, "magnetic_order": "none"}, "notes_on_the_results": {"notes": ["The plasma frequency is 11.83 eV in the ab plane and 13.30 along c, with a root mean square of 12.34. On their own k-mesh, these sums have 0.36 states per eV and atom at the Fermi level.", "The resistivity times λ is 5.97 × 10⁻¹⁶ Ω m² in the ab plane and 4.98 along c, with a harmonic mean of 5.60."]}, "run_times": {"this_property": ["r²SCAN single point with band energies, 3 runs (4 atoms, 600 k-points): from 7 s (bands at 114 k-points) to 15 s (bands at 320 k-points) on 4 vCPUs (Intel Xeon), summing to 31 s.", "BoltzTraP2, band interpolation and Boltzmann transport, 2 runs (4 atoms, 4 bands): 6 s (114 irreducible k-points) and 7 s (278 irreducible k-points) on 4 vCPUs (AMD EPYC).", "Together these used 2.9 vCPU-minutes."]}}